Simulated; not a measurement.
{"property": "adsorption energy beyond DFT", "adsorbate": "O", "adsorbate_name": "oxygen atom", "adsorbate_formula": "O", "surface": "bare α-Al₂O₃(0001)", "series": ["Adsorption of single atoms on bare α-Al₂O₃(0001), changing the element", "Adsorption of OHx on bare α-Al₂O₃(0001), changing the number of H", "Adsorption of O on bare oxides, changing the oxide", "Adsorption of O on bare Al₂O₃, changing its form and face", "Adsorption of O on α-Al₂O₃(0001), changing how the surface is ended"], "definition": "The energy of the slab with one adsorbate, less those of the relaxed clean slab and the free adsorbate, so that a negative one means binding. It has no zero-point, thermal or spin–orbit term.", "slab": "The slab was cut from the bulk crystal, with 4 Al–O₃–Al layers, of which the lowest is held. Its back is bare and relaxed. Its cell has 56 Al and 84 O, and one adsorbate on one side, which is 0.73 per nm².", "structures": "A value beyond DFT is from single points on r²SCAN+rVV10's lattice and structures, and not at its own minimum. The structure with the adsorbate is the lowest found in which it stays whole, from poses that learned potentials proposed. It is bonded to 1 Al and 1 O of the surface.", "methods": {"RPA": "Exact exchange and the RPA's correlation on PBEsol's orbitals, with PAW, cutoffs of 570 eV for the orbitals and 200 eV for the response, and the DFT code's own corrections for that cutoff and for the mesh. It takes the whole slab, without spin, in a cell 20 Å high, with the Γ point, and the free adsorbate in a box, spin-polarised, with 2 unpaired electrons. rSE adds renormalised single excitations.", "the functionals": "Plane-wave PAW DFT, with a dipole correction and Gaussian smearing of 0.01 eV, extrapolated to none. r²SCAN+rVV10 relaxed the slabs at a cutoff of 570 eV with the Γ point. rev-vdW-DF2, RPBE-D3, HSE06-D3 and ωB97M-V are self-consistent single points on those structures, at 510 eV (570 for ωB97M-V). D3 is the dftd3 library's, with zero damping for RPBE and Becke–Johnson damping for HSE06. The free adsorbate is in a box, at Γ. The DFT code's cutoffs are the middle of a smooth edge, and its single points have its search for lower electronic states. The slab's runs have no spin, and that with the adsorbate was tested for a magnetic state."}, "known_errors": {"beyond DFT": "This sort of face and adsorbate is unchecked against measurements. Against 25 measured energies of small molecules on bare MgO, TiO₂ and ZnO, RPA+rSE erred by 0.15 eV (24%) on average, nearly all by binding too strongly, which met our marks; RPA erred by 0.09 eV (15%) on average, which met our marks; r²SCAN+rVV10 erred by 0.12 eV (20%) in the same cases. In tests of convergence alone, a finer mesh or a higher response cutoff moved the RPA by 0.01 eV (1%) on average.", "the functionals": "Against 25 measured energies of small molecules on bare MgO, TiO₂ and ZnO, r²SCAN+rVV10 passed our check. It missed them by 0.12 eV on average (20% of their mean), always binding too strongly, and changes between like cases by 0.08 eV (23%). The other methods' errors in the energies were 9% in rev-vdW-DF2, 17% in RPBE-D3, 24% in HSE06-D3 and 19% in ωB97M-V. None of those adsorbates was a radical or a reactive fragment, so this case counts as unchecked. In 76 adsorptions of molecules on silicon and, less often, its oxide and nitride, mostly weak ones, the mean differences from our values corrected to CCSD(T) were 8% (0.05 eV) for r²SCAN+rVV10, 10% for rev-vdW-DF2, 12% for ωB97M-V, 15% for RPBE-D3 and 17% for HSE06-D3. In 70 random cases, two searches that were at least as thorough as this one differed by over 0.05 eV in five (by up to 1.2 eV, or about 50%), and in a sixth only one of them found a minimum with the molecule whole. So a lower structure is missed in a few per cent or more. In 25 cases, 1.3 to 2 times the area moved the energy by 0.02 eV on average (1%), and 0.19 at most. In 27 cases on nine crystalline faces, a slab half as thick again moved it by 0.01 eV on average (1%) and 0.08 at most, but on rutile TiO₂(110) the thickness moved it by up to 0.3 eV (12%)."}, "adsorption_energy_eV": {"RPA+rSE": -1.95, "RPA": -1.72, "r²SCAN+rVV10": -2.04, "rev-vdW-DF2": -2.38, "RPBE-D3": -2.05, "HSE06-D3": -1.78, "ωB97M-V": -1.9}, "agreement": "All the methods agree on the sign.", "parts_of_RPA+rSE_eV": {"without_correlation": 1.05, "RPA_correlation": -2.77, "single_excitations": -0.23}, "structure": {"about": "In Å, from the slab's nearest atom, with z along the outward normal.", "cell_ang": [[12.576, 0.0, 0.0], [-6.288, 10.891, 0.0], [0.0, 0.0, 24.0]], "adsorbate": ["O -0.20 0.03 1.52"], "nearest_atoms_of_the_slab": ["O 0.00 0.00 0.00", "Al -1.60 0.59 0.59", "Al 1.20 1.13 -0.83", "O -0.89 -2.44 0.06", "O -2.81 -0.48 0.08", "O -1.81 2.20 0.09", "O 0.78 2.60 0.08", "Al 0.27 -1.57 -1.14", "O 1.66 -2.05 0.06", "O 2.67 0.66 0.08", "Al 2.96 -0.99 0.23", "Al -2.41 -2.01 -0.78", "O -0.21 1.55 -2.07"]}, "run_times": ["the RPA on PBEsol's orbitals, in the DFT code (141 atoms): 52 s on one H200.", "the RPA on PBEsol's orbitals, in the DFT code, 2 runs (1 to 140 atoms): 11 to 59 s each on one H100."]}